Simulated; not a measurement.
{"formula": "Cs2TlRhF6", "space_group": "Fm-3m", "property": "refractive index and optical absorption", "method": {"name": "r²SCAN by independent particles, moved to HSE06's gap, without excitons, local fields, phonons or spin–orbit coupling", "program": "dft", "known_error": "In our tests on 54 crystals with direct gaps over 1.2 eV, it missed the refractive index measured below the gap by 3% on average, while Abbe numbers were about a quarter too high, and absorption near the edge was often only half the measured."}, "notes": ["If p, d or f levels of Tl form a band edge, spin–orbit coupling mixes them, which can brighten a weak or forbidden transition, though not one that parity forbids.", "If this gap lies between the filled and the empty d levels of Rh, excitations within that shell can absorb light far below it.", "The onsets share the error of HSE06's gap. In our tests on 13 compounds of Ru, Rh or Os without moments, to which it gave under 2.3 eV, HSE06's gap was always wider than the measured one, by 0.35 eV on average.", "In our tests on five halides of Tl or Pb, HSE06's gap with the coupling was 0.4 to 1.0 eV narrower than the measured one.", "Coordinates of k are in the reciprocal axes of the conventional cell.", "The remaining notes are on the crystal's structure and ground state.", "In our tests on compounds of Rh, Ir, Pd, Pt or Au with oxygen or a halogen, the gap in r²SCAN was typically 30 to 50% narrower than HSE06's, which may itself be too wide.", "With spin–orbit coupling a gap in r²SCAN is usually too narrow, so it needn't be nearer the real one than the gap without."], "caution": "Some of these results are doubtful; see the notes after them.", "structure": {"cell": {"a": 9.228}, "sites": [["Cs", "8c", 0.25, 0.25, 0.25], ["Tl", "4a", 0, 0, 0], ["Rh", "4b", 0.5, 0.5, 0.5], ["F", "24e", 0.2841, 0, 0]], "relaxed_in": "r²SCAN", "starting_structure": "a calculated one from the Materials Project"}, "values": {"refractive_index_at_long_wavelengths": 1.7, "electronic_permittivity": 2.88, "refractive_index_at_589_nm": 1.73, "abbe_number": 35, "onset_of_direct_absorption_at_1_per_μm_eV": 4.42, "onset_above_band_gap_eV": 0.08, "onset_of_direct_absorption_at_10_per_μm_eV": 5.6, "direct_absorption_at_589_nm_per_μm": 0, "efficiency_of_an_ideal_solar_cell_0.5_μm_thick_by_direct_absorption_percent": 0.0}, "ground_state": {"method": "r²SCAN", "program": "dft", "energy_above_hull_meV_per_atom": 0, "magnetic_order": "none"}, "notes_on_the_results": {"notes": ["Every transition is moved up by 1.81 eV, which makes the least direct gap 4.37 eV, as in HSE06. The band gap in HSE06 is 4.34 eV, and without phonons nothing is absorbed between the two.", "The transition across r²SCAN's least direct gap, at a point near k = (0.48, 0.48, 0), is weak: its Kane energy 2|p|²/m is 0.01 eV, as a mean over polarisations. That is summed over the 3 transitions within about 0.03 eV of the lowest. The first transition at that point whose mean Kane energy is 1 eV or more lies 1.46 eV higher.", "Up to 11 eV, the mean ε₂, smoothed by 0.1 eV, has peaks of 4.9 at 6.0 eV, 4.6 at 8.8 eV and 1.6 at 10.2 eV.", "Spin–orbit coupling, which is left out, narrows the least direct gap by 0.27 eV, and may move the onsets by as much."]}, "run_times": {"this_property": ["HSE06 single point (10 atoms, 4×4×4 k-mesh): 9 s on 16 vCPUs (AMD EPYC).", "r²SCAN single point with independent-particle optics (10 atoms, 5×5×5 k-mesh, 89 bands, k·p interpolation between the k-points): 34 s on 4 vCPUs (AMD EPYC).", "r²SCAN single point with independent-particle optics (10 atoms, 5×5×5 k-mesh, 1 k-point for the optics, 24 empty bands): 8 s on 4 vCPUs (AMD EPYC).", "Together these used 5.2 vCPU-minutes."]}}